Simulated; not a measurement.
{"formula": "Sr2NiNpS5", "space_group": "Cmc2_1", "property": "band gap", "method": {"name": "HSE06, without phonons or spin–orbit coupling", "program": "dft", "known_error": "We have no test on such magnets, and in our tests on four magnetic dioxides of actinides HSE06 missed the measured gap by 0.3 eV on average."}, "notes": ["Whether the gap is direct is judged in the zone of the magnetic cell, which is twice as large as the crystal's primitive cell and folds its bands.", "HSE06 can open a false gap in a magnetic chalcogenide, pnictide or intermetallic compound of V, Cr, Fe, Co or Ni that is really a metal, or make a real gap far too wide: in one of our tests three times the measured one.", "Spin–orbit coupling, which is left out, splits a partly filled f shell, and may change this gap markedly.", "The remaining notes are on the crystal's structure and ground state.", "A partly filled 5f shell has several states in r²SCAN, and a calculation can end in one that is up to 0.1 eV per atom above the lowest, with another gap and another ranking of the magnetic orders.", "The ground state's moments on neptunium are the spins alone, without the orbital moments that spin–orbit coupling brings. The real moments on neptunium, and their order, may be quite different, or they may vanish.", "r²SCAN puts the filled 5f levels of neptunium too high and the empty ones too low, so the real gap may be much wider than r²SCAN's.", "r²SCAN can choose the wrong magnetic order, or give one to a crystal that really has none."], "caution": "The crystal's structure or ground state is in some doubt; see the notes after the results.", "structure": {"cell": {"a": 4.072, "b": 17.055, "c": 12.298}, "sites": [["Sr", "4a", 0, 0.1171, 0], ["Sr", "4a", 0, 0.1118, 0.3537], ["Ni", "4a", 0, 0.4438, 0.0999], ["Np", "4a", 0, 0.197, 0.6889], ["S", "4a", 0, 0.0397, 0.6771], ["S", "4a", 0, 0.2984, 0.3366], ["S", "4a", 0, 0.314, 0.0398], ["S", "4a", 0, 0.3509, 0.6772], ["S", "4a", 0, 0.5002, 0.9351]], "relaxed_in": "r²SCAN", "starting_structure": "a calculated one from the Alexandria database"}, "values": {"band_gap_eV": 1.92, "gap_type": "direct", "least_direct_gap_eV": 1.92, "band_gap_with_spin_orbit_eV": null}, "ground_state": {"method": "r²SCAN", "program": "dft", "energy_above_hull_meV_per_atom": 34, "band_gap_eV": 0.54, "band_gap_with_spin_orbit_eV": 0.55, "magnetic_order": "antiferromagnetic"}, "notes_on_the_results": {"notes": ["HSE06 with spin–orbit coupling isn't set up here for magnets. The change that the coupling makes in r²SCAN would leave a gap of 1.93 eV, but what it does to this partly filled shell there needn't hold in HSE06.", "The remaining notes are on the crystal's structure and ground state.", "The ground state's band edges weren't searched for again with spin–orbit coupling, so its gap with that may be too wide."]}, "run_times": {"this_property": ["HSE06 single point with band energies, with its SCF unconverged, 2 runs (36 atoms, 8 k-points, bands at 4 k-points, spin-polarised): 9.5 to 24 min each on 32 vCPUs (Intel Xeon).", "PBEsol+U single point, 2 runs (36 atoms, 4 k-points, spin-polarised): 80 s to 9.9 min each on 4 vCPUs (Intel Xeon).", "PBEsol+U search for the lowest filling of the orbitals (36 atoms, 4 k-points, spin-polarised, light settings): 13 min on 4 vCPUs (Intel Xeon).", "HSE06 single point with band energies (36 atoms, 8 k-points, bands at 4 k-points, spin-polarised): 26 min on 32 vCPUs (Intel Xeon).", "Together these used 33 vCPU-hours."]}}